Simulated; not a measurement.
{"subject": "A step of wet etching: the Si–N bond of Si(OH)–NH at a corner of the cage Si₄(NH)₆, whose other corners bear H, attacked in water by F⁻, with 3 further water molecules", "context": "The cluster is a free molecule that stands for one site of silicon nitride, with no lattice to hold it. The etchant is met in ammonium fluoride and buffered HF. Clusters and etchants are crossed systematically, so this needn't be a workable etch, and one step's rate isn't a film's etch rate.", "cluster_smiles": "O[Si:1]12N[SiH]3N[SiH](N[SiH](N3)[NH:2]1)N2", "etchant_smiles": "[F-:3]", "numbered_atoms": "1 is the centre, 2 leaves it, and 3 or an atom like it attacks. Protons on N, O, S and halogens are free to move, so the names are of the starting forms.", "total_charge": -1, "method": {"search": "A learned potential (OrbMol-v2), with a correction for the solvent that we fitted to DFT, searched at random for the complexes, intermediates and saddles, with protons passing directly or by way of the other molecules. It kept only paths on which the named etchant breaks the named bond, though a water may bind the centre too, and which leave the cluster's other bonds whole. So an attack by another of the molecules, on another bond or on a capping group may be faster. Most of that search ran on a quicker network that we taught to copy the potential, which then refined the lowest. All structures are closed shells, so no path by way of radicals, or of the solid's own electrons and holes, was searched.", "structures_and_vibrations": "B3LYP-D4 in PySCF, in a C-PCM continuum of water with SMD's radii (but at least 2 Å for metals), then converged the lowest candidates, followed each saddle downhill to both its ends by relaxations in short steps, and gave the vibrations, by differences of its forces. Its basis is def2-SVP on H to F, and def2-TZVP on heavier atoms without the main groups' f functions, with diffuse functions on N, chalcogens and halogens. Every structure, vibration and energy here is from DFT or beyond. ", "energies": "Final energies are single points by PySCF, in the def2-TZVPD basis with density fitting, in SMD's continuum of water at 25 °C, with SMD18's radii for Br and I and at least 2 Å for each metal. Elements past Kr have def2's scalar-relativistic core potentials, and there is no other relativity, no spin–orbit coupling and no counterpoise correction. The second continuum is C-PCM, with 1.2 times the van der Waals radii (1.32 Å for H, and at least 2.4 Å for metals) and no surface tensions. The values in a vacuum are on the same structures. There most ions with two or more negative charges don't bind their last electrons, which only the basis holds in. CCSD(T) is a composite estimate of its basis limit in a vacuum, with ωB97M-V's solvation energy added: Hartree–Fock in quadruple zeta, MP2's correlation extrapolated from triple and quadruple zeta (both by PySCF), and Psi4's DLPNO-CCSD(T) less its local MP2 in triple zeta, with its normal cut-offs, but for a tight one on pairs and looser ones on triples. The bases are jun-cc-pV(n+d)Z for H, B to F and Al to Cl, cc-pwCVnZ for the d block, and aug-cc-pwCVnZ less its highest diffuse shell for the heavier p block, with core potentials from Cu on. The d block's outer cores and the heavier p block's d shells are correlated, and other cores are frozen. On 14 small reactions of ours, the local approximation was 0.014 eV (0.6% of their mean size) from canonical CCSD(T) on average, and at most 0.04 eV (3%), and bound every complex a little too weakly.", "charges_and_bond_orders": "Charges, Wiberg's bond orders (both in intrinsic atomic orbitals) and frontier levels are ωB97M-V's in SMD. Atoms are numbered by their lines in that point's own structure, and angles are in degrees.", "free_energies": "A free energy adds to each method's energy the zero-point and thermal terms of a rigid rotor and harmonic oscillator, with Grimme's free-rotor entropy for soft modes, at 1 mol/L. Each state is the lowest arrangement that was found for it, with no symmetry number or entropy of conformers, so values are for one bond. Changes of conformer and of hydrogen bonds, the moves of protons away from an intermediate's centre or within the reactants' and products' complexes, and a metal's uptake of water are all taken to be fast.", "barriers_and_rates": "The barrier is the largest rise in free energy along the path, from the separate reactants, their complex, or any intermediate that is reached before that rise's top. B3LYP-D4, with estimated thermal terms, judges which minima off the path are so reached. But where such a minimum seemed deep enough to raise the barrier, and its way in lay within about 30 kJ/mol of that top, ωB97M-V at 25 °C settles it for all methods. Every method's barrier is along the path that is lowest by ωB97M-V, which needn't be its own lowest. Rates are Eyring's, with no tunnelling or recrossing. The continuum is that of pure water at 25 °C at every temperature, which is a rough stand-in for a hot or concentrated bath, and its own entropy is counted in the energy. Bringing molecules together costs a gas's entropy here, so a barrier from the separate reactants probably grows too fast with temperature, by roughly 15 kJ/mol in 100 K, and these rates give no reliable activation energy."}, "known_errors": "These calculations missed their check against measurements, in every method. On 31 measured rates of molecules in water, ωB97M-V's barriers are 13 kJ/mol (17%) off on average, which is over a hundredfold in rate. It orders 49 of 53 clearly different pairs of molecules' rates rightly, but its differences are about as far off as the measured ones are large. Against 19 etch rates of Si, Ge and their compounds, each taken as one site's barrier, it's 27 kJ/mol (30%) off, and orders only 16 of 21 clear pairs rightly, so it doesn't predict selectivities. Its 22 activation energies are 30 kJ/mol (51%) too low on average. No molecule tested an oxidation, fluoride's attack on Si, or any bond of Si or Ge but Si–O, and nothing tested HfO₂, ZrO₂, a low-k film or any III–V compound but AlN. For Si–N bonds, ωB97M-V's barriers are 38 kJ/mol (40%) too low on average against six etch rates of silicon nitride, and they wrongly make it faster than silica in dilute HF. In our own tests, three new searches in place of the one, with an earlier and less thorough way of following them up, moved 102 barriers by 4 kJ/mol (6%) on average, 13 of them by over 10, and by at most 26. Converging and vibrating the structures again in a triple-zeta basis on every atom moved 21 smaller cases' barriers by 1.2 kJ/mol (1.4%) on average, and by at most 4. The forces leave out the grid's response. Adding it, on a finer grid, moved 34 structures' free energies by 0.3 kJ/mol on average (0.4% of a typical barrier), and by at most 3.", "separate_reactants": {"about": "The zero of every level is the cluster alone at 1 mol/L, and the etchant together with its waters at 1 mol/L, each in the continuum.", "cluster": {"centre": "Si2", "centre's_charge": 1.79, "centre's_neighbours": [{"atoms": "Si2–N10", "group": "NH(Si), which leaves", "length_ang": 1.742, "bond_order": 0.73, "charge": -1.21, "hydrogen_bonds_accepted": 0}, {"atoms": "Si2–O1", "group": "OH", "length_ang": 1.64, "bond_order": 0.78, "charge": -0.89, "hydrogen_bonds_accepted": 0, "angle_from_the_leaving_atom": 107}, {"atoms": "Si2–N3", "group": "NH(Si)", "length_ang": 1.741, "bond_order": 0.74, "charge": -1.21, "hydrogen_bonds_accepted": 0, "angle_from_the_leaving_atom": 109}, {"atoms": "Si2–N11", "group": "NH(Si)", "length_ang": 1.732, "bond_order": 0.76, "charge": -1.21, "hydrogen_bonds_accepted": 0, "angle_from_the_leaving_atom": 107}], "highest_filled_eV": -9.28, "lowest_empty_eV": 0.709}, "etchant_with_its_waters": {"molecules": "F⁻ + 3 H₂O", "highest_filled_eV": -11.043, "imaginary_modes_counted_as_real_per_cm": ["44i"]}}, "mechanism": "associative: the centre takes a new group, and the bond breaks afterwards", "lowest_path_found": [{"point": "the reactants' complex", "molecules": "Si₄H₁₀N₆O + F⁻ + 3 H₂O", "free_energy_at_25_C_kJ_per_mol": {"ωB97M-V": 16.0, "PBE0-D3(BJ)": 9.5, "r²SCAN-D4": 6.7, "LC-ωPBE-D3(BJ)": 17.1, "ωB97M-V in C-PCM": 14.6}, "energy_without_thermal_terms_by_ωB97M-V_kJ_per_mol": -62.0, "centre": "Si2", "centre's_charge": 1.78, "centre's_neighbours": [{"atoms": "Si2–N10", "group": "NH(Si), which leaves", "length_ang": 1.758, "bond_order": 0.68, "charge": -1.18, "hydrogen_bonds_accepted": 1}, {"atoms": "Si2–O1", "group": "OH", "length_ang": 1.623, "bond_order": 0.83, "charge": -0.94, "hydrogen_bonds_accepted": 0, "angle_from_the_leaving_atom": 112}, {"atoms": "Si2–N3", "group": "NH(Si)", "length_ang": 1.733, "bond_order": 0.74, "charge": -1.22, "hydrogen_bonds_accepted": 0, "angle_from_the_leaving_atom": 105}, {"atoms": "Si2–N11", "group": "NH(Si)", "length_ang": 1.733, "bond_order": 0.77, "charge": -1.2, "hydrogen_bonds_accepted": 0, "angle_from_the_leaving_atom": 105}]}, {"point": "saddle 1", "what": "Between the two ends of its descents, Si2–F12 forms.", "unstable_mode_per_cm": "155i", "that_mode_mostly_changes": ["Si2–F12"], "free_energy_at_25_C_kJ_per_mol": {"ωB97M-V": 47.3, "PBE0-D3(BJ)": 47.6, "r²SCAN-D4": 42.1, "LC-ωPBE-D3(BJ)": 49.9, "ωB97M-V in C-PCM": 49.4}, "energy_without_thermal_terms_by_ωB97M-V_kJ_per_mol": -34.9, "centre": "Si2", "centre's_charge": 1.75, "centre's_neighbours": [{"atoms": "Si2–N10", "group": "NH(Si), which leaves", "length_ang": 1.794, "bond_order": 0.65, "charge": -1.17, "hydrogen_bonds_accepted": 1}, {"atoms": "Si2–O1", "group": "OH", "length_ang": 1.656, "bond_order": 0.77, "charge": -0.9, "hydrogen_bonds_accepted": 0, "angle_from_the_leaving_atom": 98}, {"atoms": "Si2–N3", "group": "NH(Si)", "length_ang": 1.752, "bond_order": 0.73, "charge": -1.19, "hydrogen_bonds_accepted": 0, "angle_from_the_leaving_atom": 100}, {"atoms": "Si2–N11", "group": "NH(Si)", "length_ang": 1.762, "bond_order": 0.7, "charge": -1.17, "hydrogen_bonds_accepted": 1, "angle_from_the_leaving_atom": 100}, {"atoms": "Si2–F12", "group": "F", "length_ang": 2.242, "bond_order": 0.21, "charge": -0.73, "hydrogen_bonds_accepted": 1, "angle_from_the_leaving_atom": 176}]}, {"point": "intermediate 1", "what": "an adduct", "molecules": "Si₄H₁₀N₆OF⁻ + 3 H₂O", "free_energy_at_25_C_kJ_per_mol": {"ωB97M-V": 33.2, "PBE0-D3(BJ)": 33.4, "r²SCAN-D4": 26.2, "LC-ωPBE-D3(BJ)": 36.5, "ωB97M-V in C-PCM": 35.1}, "energy_without_thermal_terms_by_ωB97M-V_kJ_per_mol": -50.2, "centre": "Si2", "centre's_charge": 1.76, "centre's_neighbours": [{"atoms": "Si2–N10", "group": "NH(Si), which leaves", "length_ang": 1.857, "bond_order": 0.57, "charge": -1.16, "hydrogen_bonds_accepted": 1}, {"atoms": "Si2–O1", "group": "OH", "length_ang": 1.686, "bond_order": 0.72, "charge": -0.91, "hydrogen_bonds_accepted": 0, "angle_from_the_leaving_atom": 90}, {"atoms": "Si2–N3", "group": "NH(Si)", "length_ang": 1.774, "bond_order": 0.7, "charge": -1.19, "hydrogen_bonds_accepted": 0, "angle_from_the_leaving_atom": 95}, {"atoms": "Si2–N11", "group": "NH(Si)", "length_ang": 1.785, "bond_order": 0.67, "charge": -1.17, "hydrogen_bonds_accepted": 1, "angle_from_the_leaving_atom": 95}, {"atoms": "Si2–F12", "group": "F", "length_ang": 1.845, "bond_order": 0.4, "charge": -0.66, "hydrogen_bonds_accepted": 1, "angle_from_the_leaving_atom": 176}]}, {"point": "saddle 2", "what": "Between the two ends of its descents, Si2–N10 breaks, H16 moves from O1 to O15 and H26 moves from O15 to N10.", "unstable_mode_per_cm": "1042i", "that_mode_mostly_changes": ["O15–H26", "N10–H26"], "free_energy_at_25_C_kJ_per_mol": {"ωB97M-V": 54.1, "PBE0-D3(BJ)": 47.7, "r²SCAN-D4": 36.8, "LC-ωPBE-D3(BJ)": 53.7, "ωB97M-V in C-PCM": 56.1}, "energy_without_thermal_terms_by_ωB97M-V_kJ_per_mol": -21.6, "centre": "Si2", "centre's_charge": 1.77, "centre's_neighbours": [{"atoms": "Si2–N10", "group": "NH₂(Si), which leaves", "length_ang": 1.975, "bond_order": 0.46, "charge": -1.07, "hydrogen_bonds_accepted": 0}, {"atoms": "Si2–O1", "group": "OH", "length_ang": 1.675, "bond_order": 0.74, "charge": -0.92, "hydrogen_bonds_accepted": 0, "angle_from_the_leaving_atom": 89}, {"atoms": "Si2–N3", "group": "NH(Si)", "length_ang": 1.767, "bond_order": 0.72, "charge": -1.19, "hydrogen_bonds_accepted": 0, "angle_from_the_leaving_atom": 90}, {"atoms": "Si2–N11", "group": "NH(Si)", "length_ang": 1.775, "bond_order": 0.68, "charge": -1.18, "hydrogen_bonds_accepted": 1, "angle_from_the_leaving_atom": 93}, {"atoms": "Si2–F12", "group": "F", "length_ang": 1.763, "bond_order": 0.45, "charge": -0.64, "hydrogen_bonds_accepted": 1, "angle_from_the_leaving_atom": 175}], "other_changing_bonds": [{"atoms": "N10–H26", "length_ang": 1.263, "bond_order": 0.46}, {"atoms": "O15–H26", "length_ang": 1.253, "bond_order": 0.4}]}, {"point": "the products' complex", "molecules": "Si₄H₁₀N₆OF⁻ + 3 H₂O", "free_energy_at_25_C_kJ_per_mol": {"ωB97M-V": -60.8, "PBE0-D3(BJ)": -61.3, "r²SCAN-D4": -74.7, "LC-ωPBE-D3(BJ)": -52.3, "ωB97M-V in C-PCM": -57.1}, "energy_without_thermal_terms_by_ωB97M-V_kJ_per_mol": -131.1, "centre": "Si2", "centre's_charge": 1.83, "centre's_neighbours": [{"atoms": "Si2–N10", "group": "NH₂(Si), which leaves", "length_ang": 4.849, "bond_order": 0, "charge": -1.03, "hydrogen_bonds_accepted": 1}, {"atoms": "Si2–O1", "group": "O", "length_ang": 1.587, "bond_order": 0.99, "charge": -1.1, "hydrogen_bonds_accepted": 2}, {"atoms": "Si2–N3", "group": "NH(Si)", "length_ang": 1.73, "bond_order": 0.75, "charge": -1.21, "hydrogen_bonds_accepted": 0}, {"atoms": "Si2–N11", "group": "NH(Si)", "length_ang": 1.734, "bond_order": 0.73, "charge": -1.21, "hydrogen_bonds_accepted": 0}, {"atoms": "Si2–F12", "group": "F", "length_ang": 1.651, "bond_order": 0.57, "charge": -0.61, "hydrogen_bonds_accepted": 0}]}], "barrier": {"at_25_C_kJ_per_mol": {"ωB97M-V": 54.1, "PBE0-D3(BJ)": 47.7, "r²SCAN-D4": 42.1, "LC-ωPBE-D3(BJ)": 53.7, "ωB97M-V in C-PCM": 56.1}, "range_over_the_methods_kJ_per_mol": 14.0, "that_range_as_percent_of_ωB97M-V's_barrier": 26, "by_ωB97M-V_it_runs": "from the separate reactants to saddle 2", "its_parts_by_ωB97M-V_kJ_per_mol": {"energy_in_a_vacuum": -88.3, "the_continuum": 66.7, "zero_point_energy": 10.3, "thermal_enthalpy": -7.0, "minus_T_times_entropy": 72.3}, "the_same_rise_by_the_structures'_B3LYP-D4_kJ_per_mol": 54.2}, "rates": [{"celsius": 25, "barrier_by_ωB97M-V_kJ_per_mol": 54.1, "log10_of_the_rate_per_second_with_1_mol_per_L_of_etchant": {"ωB97M-V": 3.3, "PBE0-D3(BJ)": 4.4, "r²SCAN-D4": 5.4, "LC-ωPBE-D3(BJ)": 3.4, "ωB97M-V in C-PCM": 3.0}, "log10_of_the_dilute_rate_constant_from_the_separate_reactants_by_ωB97M-V_L_per_mol_s": 3.3}, {"celsius": 80, "barrier_by_ωB97M-V_kJ_per_mol": 66.9, "log10_of_the_rate_per_second_with_1_mol_per_L_of_etchant": {"ωB97M-V": 3.0, "PBE0-D3(BJ)": 3.9, "r²SCAN-D4": 4.8, "LC-ωPBE-D3(BJ)": 3.0, "ωB97M-V in C-PCM": 2.7}}], "another_path": {"mechanism": "associative: the centre takes a new group, and the bond breaks afterwards", "points": ["the reactants' complex", "saddle 1", "intermediate 1", {"point": "saddle 3", "what": "Between the two ends of its descents, H27 moves from O13 to N11.", "unstable_mode_per_cm": "1084i", "that_mode_mostly_changes": ["O13–H27", "N11–H27"], "free_energy_at_25_C_kJ_per_mol": {"ωB97M-V": 56.3, "PBE0-D3(BJ)": 50.1, "r²SCAN-D4": 39.5, "LC-ωPBE-D3(BJ)": 57.4, "ωB97M-V in C-PCM": 53.0}, "energy_without_thermal_terms_by_ωB97M-V_kJ_per_mol": -16.8, "centre": "Si2", "centre's_charge": 1.78, "centre's_neighbours": [{"atoms": "Si2–N10", "group": "NH(Si), which leaves", "length_ang": 1.778, "bond_order": 0.68, "charge": -1.17, "hydrogen_bonds_accepted": 1}, {"atoms": "Si2–O1", "group": "OH", "length_ang": 1.694, "bond_order": 0.7, "charge": -0.87, "hydrogen_bonds_accepted": 1, "angle_from_the_leaving_atom": 126}, {"atoms": "Si2–N3", "group": "NH(Si)", "length_ang": 1.765, "bond_order": 0.72, "charge": -1.2, "hydrogen_bonds_accepted": 0, "angle_from_the_leaving_atom": 113}, {"atoms": "Si2–N11", "group": "NH₂(Si)", "length_ang": 1.934, "bond_order": 0.49, "charge": -1.06, "hydrogen_bonds_accepted": 0, "angle_from_the_leaving_atom": 92}, {"atoms": "Si2–F12", "group": "F", "length_ang": 1.766, "bond_order": 0.46, "charge": -0.67, "hydrogen_bonds_accepted": 0, "angle_from_the_leaving_atom": 90}], "other_changing_bonds": [{"atoms": "N11–H27", "length_ang": 1.283, "bond_order": 0.45}, {"atoms": "O13–H27", "length_ang": 1.247, "bond_order": 0.41}]}, {"point": "intermediate 2", "what": "an adduct", "molecules": "Si₄H₁₁N₆OF + OH⁻ + 2 H₂O", "free_energy_at_25_C_kJ_per_mol": {"ωB97M-V": 43.1, "PBE0-D3(BJ)": 41.8, "r²SCAN-D4": 32.6, "LC-ωPBE-D3(BJ)": 46.3, "ωB97M-V in C-PCM": 43.0}, "energy_without_thermal_terms_by_ωB97M-V_kJ_per_mol": -34.1, "note": "It's the same molecule as intermediate 3, but for its conformer and any protons away from the centre, with a like group named as the one that leaves. So no saddle need be crossed between them.", "centre": "Si2", "centre's_charge": 1.8, "centre's_neighbours": [{"atoms": "Si2–N10", "group": "NH(Si), which leaves", "length_ang": 1.756, "bond_order": 0.72, "charge": -1.2, "hydrogen_bonds_accepted": 0}, {"atoms": "Si2–O1", "group": "OH", "length_ang": 1.68, "bond_order": 0.73, "charge": -0.91, "hydrogen_bonds_accepted": 0, "angle_from_the_leaving_atom": 124}, {"atoms": "Si2–N3", "group": "NH(Si)", "length_ang": 1.765, "bond_order": 0.69, "charge": -1.18, "hydrogen_bonds_accepted": 1, "angle_from_the_leaving_atom": 113}, {"atoms": "Si2–N11", "group": "NH₂(Si)", "length_ang": 2.036, "bond_order": 0.4, "charge": -0.98, "hydrogen_bonds_accepted": 0, "angle_from_the_leaving_atom": 91}, {"atoms": "Si2–F12", "group": "F", "length_ang": 1.732, "bond_order": 0.49, "charge": -0.66, "hydrogen_bonds_accepted": 0, "angle_from_the_leaving_atom": 93}]}, {"point": "intermediate 3", "what": "an adduct", "molecules": "Si₄H₁₁N₆OF + OH⁻ + 2 H₂O", "free_energy_at_25_C_kJ_per_mol": {"ωB97M-V": 42.5, "PBE0-D3(BJ)": 41.1, "r²SCAN-D4": 31.9, "LC-ωPBE-D3(BJ)": 45.6, "ωB97M-V in C-PCM": 42.2}, "energy_without_thermal_terms_by_ωB97M-V_kJ_per_mol": -34.0, "note": "It's the same molecule as intermediate 2, but for its conformer and any protons away from the centre, with a like group named as the one that leaves. So no saddle need be crossed between them.", "centre": "Si2", "centre's_charge": 1.8, "centre's_neighbours": [{"atoms": "Si2–N10", "group": "NH₂(Si), which leaves", "length_ang": 2.038, "bond_order": 0.4, "charge": -0.98, "hydrogen_bonds_accepted": 0}, {"atoms": "Si2–O1", "group": "OH", "length_ang": 1.68, "bond_order": 0.73, "charge": -0.91, "hydrogen_bonds_accepted": 0, "angle_from_the_leaving_atom": 83}, {"atoms": "Si2–N3", "group": "NH(Si)", "length_ang": 1.765, "bond_order": 0.7, "charge": -1.18, "hydrogen_bonds_accepted": 1, "angle_from_the_leaving_atom": 91}, {"atoms": "Si2–N11", "group": "NH(Si)", "length_ang": 1.756, "bond_order": 0.72, "charge": -1.2, "hydrogen_bonds_accepted": 0, "angle_from_the_leaving_atom": 91}, {"atoms": "Si2–F12", "group": "F", "length_ang": 1.731, "bond_order": 0.49, "charge": -0.66, "hydrogen_bonds_accepted": 0, "angle_from_the_leaving_atom": 173}]}, {"point": "saddle 4", "what": "Between the two ends of its descents, Si2–N10 breaks.", "unstable_mode_per_cm": "128i", "that_mode_mostly_changes": ["Si2–N10"], "free_energy_at_25_C_kJ_per_mol": {"ωB97M-V": 45.5, "PBE0-D3(BJ)": 46.0, "r²SCAN-D4": 35.2, "LC-ωPBE-D3(BJ)": 52.7, "ωB97M-V in C-PCM": 47.0}, "energy_without_thermal_terms_by_ωB97M-V_kJ_per_mol": -27.7, "centre": "Si2", "centre's_charge": 1.83, "centre's_neighbours": [{"atoms": "Si2–N10", "group": "NH₂(Si), which leaves", "length_ang": 2.387, "bond_order": 0.23, "charge": -1.0, "hydrogen_bonds_accepted": 0}, {"atoms": "Si2–O1", "group": "OH", "length_ang": 1.657, "bond_order": 0.75, "charge": -0.89, "hydrogen_bonds_accepted": 0, "angle_from_the_leaving_atom": 82}, {"atoms": "Si2–N3", "group": "NH(Si)", "length_ang": 1.735, "bond_order": 0.75, "charge": -1.2, "hydrogen_bonds_accepted": 0, "angle_from_the_leaving_atom": 85}, {"atoms": "Si2–N11", "group": "NH(Si)", "length_ang": 1.745, "bond_order": 0.72, "charge": -1.19, "hydrogen_bonds_accepted": 1, "angle_from_the_leaving_atom": 87}, {"atoms": "Si2–F12", "group": "F", "length_ang": 1.676, "bond_order": 0.54, "charge": -0.64, "hydrogen_bonds_accepted": 0, "angle_from_the_leaving_atom": 173}]}, "the products' complex"], "barrier_at_25_C_kJ_per_mol": {"ωB97M-V": 56.3, "PBE0-D3(BJ)": 50.1, "r²SCAN-D4": 42.1, "LC-ωPBE-D3(BJ)": 57.4, "ωB97M-V in C-PCM": 53.0}}, "net_reaction": {"about": "That bond's reaction with the neutral reagent, between separate molecules in the continuum with no explicit water, each at 1 mol/L but for water, which is pure. Against eight measured equilibria, ωB97M-V's net reactions are 28 kJ/mol (109%) too favourable for the four in which HF replaces a borate's OH, and 6 (47%) off on average for the rest. Against the NBS tables (Wagman et al., J. Phys. Chem. Ref. Data 11, Suppl. 2, 1982), ωB97M-V in SMD hydrates a lone HF 14 kJ/mol (43%) too weakly, and a water 4 kJ/mol (16%) too strongly, which by itself makes the side with HF too high.", "smiles": "F + O[Si]12N[SiH]3N[SiH](N[SiH](N3)N1)N2 >> N[SiH]1N[SiH]2N[SiH](N1)N[Si](O)(F)N2", "free_energy_at_25_C_kJ_per_mol": {"ωB97M-V": -123.2, "PBE0-D3(BJ)": -125.0, "r²SCAN-D4": -135.8, "LC-ωPBE-D3(BJ)": -120.7, "CCSD(T)": -124.2, "ωB97M-V in C-PCM": -122.8}, "energy_without_thermal_terms_by_ωB97M-V_kJ_per_mol": -162.6}, "other_saddles_or_held_points": {"about": "These are the structures' own B3LYP-D4 energies, with no thermal terms, above the reactants' complex. None is on the paths above.", "list": [{"between": ["intermediate 3", "intermediate 1"], "is_a_saddle": true, "energy_kJ_per_mol": 51.5, "changing_bonds_ang": ["N–H 1.22", "O–H 1.32"]}, {"between": ["the reactants' complex", "the products' complex"], "is_a_saddle": true, "energy_kJ_per_mol": 51.9, "changing_bonds_ang": ["Si–N 1.98", "Si–F 2.35"]}]}, "starts_in_the_search": 10498, "series": ["SiR with three bridges to the cage Si₄(NH)₆, in which what changes is the group R on the centre", "Si(OH)–NH at a corner of the cage Si₄(NH)₆, whose other corners bear H with each etchant"], "structures_ang": {"the separate cluster": ["O -0.471 0.490 3.130", "Si -0.178 0.280 1.530", "N -0.649 1.654 0.571", "Si -0.497 1.411 -1.148", "N 1.178 1.017 -1.428", "Si 1.766 -0.372 -0.566", "N 0.740 -1.706 -1.033", "Si -0.952 -1.467 -0.688", "N -1.400 -0.021 -1.558", "N -1.098 -1.107 1.015", "N 1.479 -0.026 1.129", "H -0.123 1.284 3.564", "H -1.540 2.064 0.862", "H -0.935 2.589 -1.921", "H 1.811 1.819 -1.364", "H 3.190 -0.665 -0.810", "H 1.114 -2.621 -0.771", "H -1.772 -2.630 -1.077", "H -1.519 -0.163 -2.565", "H -2.061 -1.134 1.363", "H 1.919 -0.696 1.766"], "the reactants' complex": ["O 2.228 1.367 0.930", "Si 0.780 0.636 0.983", "N 0.796 -0.972 0.336", "Si -0.712 -1.825 0.375", "N -1.292 -1.811 2.019", "Si -1.403 -0.218 2.743", "N -2.490 0.700 1.740", "Si -2.030 0.788 0.060", "N -1.816 -0.835 -0.568", "N -0.439 1.500 0.058", "N 0.151 0.570 2.597", "F 3.225 1.348 -1.380", "O -0.535 -0.591 -3.167", "O 2.926 -1.181 -1.945", "O 0.854 1.772 -2.499", "H 2.683 1.388 0.020", "H 1.368 -1.099 -0.508", "H -0.611 -3.191 -0.170", "H -0.866 -2.523 2.619", "H -1.835 -0.311 4.150", "H -3.477 0.489 1.907", "H -3.022 1.540 -0.727", "H -2.712 -1.290 -0.772", "H -0.487 2.488 0.330", "H 0.824 0.263 3.304", "H -0.993 -0.698 -2.301", "H 0.027 0.204 -3.031", "H 3.098 -0.223 -1.733", "H 3.653 -1.664 -1.527", "H 0.328 1.733 -1.664", "H 1.782 1.646 -2.178"], "saddle 1": ["O -0.270 2.506 -1.272", "Si 0.023 0.935 -0.839", "N 0.183 -0.293 -2.078", "Si 0.067 -1.935 -1.546", "N 1.212 -2.103 -0.210", "Si 0.888 -1.071 1.168", "N -0.762 -1.325 1.656", "Si -1.924 -1.062 0.387", "N -1.544 -2.150 -0.916", "N -1.617 0.535 -0.228", "N 0.982 0.574 0.594", "F 2.021 1.573 -1.630", "O 3.513 -0.610 -1.390", "O 0.167 2.254 2.749", "O -2.450 2.356 1.721", "H 0.541 2.881 -1.655", "H 1.009 -0.136 -2.657", "H 0.383 -2.920 -2.596", "H 1.421 -3.075 0.040", "H 1.842 -1.320 2.265", "H -1.006 -0.909 2.558", "H -3.307 -1.231 0.872", "H -1.806 -3.127 -0.762", "H -2.298 0.784 -0.953", "H 1.946 0.875 0.434", "H -2.148 1.724 1.006", "H 3.007 0.235 -1.512", "H 2.850 -1.214 -0.992", "H 0.489 1.673 2.014", "H -0.776 2.390 2.511", "H -2.637 3.186 1.258"], "intermediate 1": ["O -0.398 2.543 -1.215", "Si 0.160 0.989 -0.875", "N 0.195 -0.297 -2.096", "Si 0.059 -1.927 -1.548", "N 1.211 -2.107 -0.214", "Si 0.899 -1.082 1.176", "N -0.747 -1.345 1.668", "Si -1.889 -1.034 0.386", "N -1.547 -2.147 -0.909", "N -1.521 0.537 -0.230", "N 1.025 0.564 0.628", "F 1.779 1.571 -1.542", "O 3.491 -0.654 -1.372", "O 0.150 2.219 2.758", "O -2.414 2.364 1.629", "H 0.284 3.091 -1.629", "H 0.978 -0.192 -2.742", "H 0.372 -2.921 -2.593", "H 1.399 -3.084 0.034", "H 1.856 -1.361 2.264", "H -0.991 -0.931 2.571", "H -3.278 -1.169 0.874", "H -1.795 -3.123 -0.731", "H -2.186 0.784 -0.970", "H 2.002 0.854 0.558", "H -2.070 1.713 0.937", "H 3.007 0.187 -1.494", "H 2.809 -1.249 -0.982", "H 0.485 1.635 2.028", "H -0.780 2.378 2.485", "H -2.545 3.193 1.147"], "saddle 2": ["O -0.241 2.667 -0.978", "Si 0.301 1.088 -0.843", "N 0.173 -0.157 -2.091", "Si 0.043 -1.810 -1.610", "N 1.246 -2.061 -0.336", "Si 1.022 -1.096 1.112", "N -0.602 -1.370 1.672", "Si -1.808 -1.041 0.471", "N -1.535 -2.050 -0.910", "N -1.475 0.565 -0.153", "N 1.136 0.571 0.635", "F 1.817 1.636 -1.554", "O 3.524 -0.654 -1.531", "O -0.002 2.097 2.807", "O -2.088 2.608 1.158", "H -1.016 2.870 -0.417", "H 0.890 -0.043 -2.810", "H 0.294 -2.751 -2.717", "H 1.421 -3.051 -0.137", "H 2.026 -1.430 2.139", "H -0.806 -1.032 2.615", "H -3.168 -1.178 1.029", "H -1.809 -3.030 -0.808", "H -2.081 0.704 -0.971", "H 2.106 0.893 0.615", "H -1.837 1.521 0.588", "H 3.073 0.208 -1.610", "H 2.834 -1.231 -1.127", "H 0.450 1.559 2.112", "H -0.843 2.353 2.350", "H -3.044 2.647 1.299"], "the products' complex": ["O -1.772 1.484 1.443", "Si -2.026 1.054 -0.063", "N -2.578 -0.560 -0.352", "Si -1.617 -1.775 -1.118", "N -0.870 -1.069 -2.513", "Si 0.210 0.230 -2.129", "N 1.583 -0.453 -1.295", "Si 1.400 -1.804 -0.221", "N -0.271 -2.224 -0.124", "N 1.915 -1.374 1.381", "N -0.638 1.298 -1.072", "F -3.230 2.019 -0.652", "O 2.516 1.846 0.363", "O -0.362 -0.339 2.894", "O 0.404 2.901 1.852", "H -0.454 2.390 1.690", "H -3.430 -0.847 0.130", "H -2.492 -2.920 -1.446", "H -1.501 -0.902 -3.299", "H 0.711 0.908 -3.342", "H 2.439 -0.485 -1.854", "H 2.222 -2.927 -0.744", "H -0.551 -2.476 0.826", "H 2.636 -0.654 1.441", "H -0.067 2.077 -0.736", "H 2.172 -2.141 2.005", "H 2.175 1.088 -0.157", "H 1.741 2.184 0.869", "H -0.875 0.304 2.334", "H 0.392 -0.637 2.335", "H 0.219 3.803 1.553"], "saddle 3": ["O -2.058 1.275 0.865", "Si -1.342 0.333 -0.346", "N -1.860 -1.327 -0.649", "Si -0.697 -2.485 -1.204", "N 0.427 -2.805 0.095", "Si 1.214 -1.361 0.656", "N 2.093 -0.626 -0.637", "Si 1.093 -0.271 -2.021", "N 0.239 -1.730 -2.476", "N -0.081 0.883 -1.473", "N -0.035 -0.163 0.990", "F -2.581 0.959 -1.438", "O 1.107 1.806 2.095", "O -1.229 2.052 3.420", "O 1.279 3.093 -0.270", "H -2.843 1.741 0.542", "H -2.706 -1.338 -1.222", "H -1.349 -3.723 -1.675", "H 0.088 -3.432 0.828", "H 2.043 -1.639 1.845", "H 2.986 -1.071 -0.861", "H 1.900 0.230 -3.150", "H 0.815 -2.389 -3.007", "H -0.532 1.326 -2.276", "H -0.606 -0.518 1.766", "H 1.923 1.462 2.486", "H 0.553 0.849 1.519", "H -1.689 1.766 2.601", "H -0.286 2.024 3.111", "H 0.827 2.365 -0.763", "H 1.308 2.716 0.649"], "intermediate 2": ["O -2.492 1.539 0.249", "Si -1.569 0.654 -0.841", "N -1.203 -1.058 -0.614", "Si 0.369 -1.662 -1.055", "N 1.539 -1.038 0.067", "Si 1.646 0.678 0.074", "N 1.993 1.261 -1.509", "Si 0.812 0.774 -2.698", "N 0.789 -0.969 -2.599", "N -0.741 1.368 -2.216", "N -0.046 1.201 0.394", "F -2.996 0.308 -1.761", "O 1.658 -1.430 3.141", "O -1.814 -1.693 2.143", "O -0.291 0.256 3.040", "H -3.431 1.551 0.013", "H -1.942 -1.616 -1.049", "H 0.368 -3.137 -1.092", "H 1.547 -1.434 1.017", "H 2.554 1.216 1.101", "H 2.313 2.231 -1.553", "H 1.169 1.250 -4.048", "H 1.619 -1.402 -3.015", "H -1.378 1.468 -3.009", "H -0.290 0.904 1.373", "H 2.477 -0.935 3.285", "H -0.110 2.224 0.401", "H -1.280 -0.952 2.570", "H -1.632 -1.548 1.186", "H -0.549 0.716 3.851", "H 0.913 -0.726 3.157"], "intermediate 3": ["O 2.831 0.578 -0.565", "Si 1.753 0.267 0.685", "N 0.853 -1.246 0.821", "Si -0.795 -1.214 1.380", "N -0.869 -0.131 2.744", "Si -0.338 1.510 2.476", "N -1.384 2.104 1.213", "Si -1.347 1.140 -0.214", "N -1.784 -0.482 0.153", "N 0.397 1.017 -0.639", "N 1.286 1.467 1.879", "F 3.057 -0.326 1.657", "O 1.028 -2.585 -1.740", "O -2.256 -1.385 -2.779", "O 0.141 -0.468 -3.025", "H 3.739 0.330 -0.338", "H 1.408 -1.915 1.362", "H -1.255 -2.573 1.724", "H -1.761 -0.183 3.246", "H -0.435 2.332 3.698", "H -1.380 3.114 1.053", "H -2.109 1.726 -1.329", "H -1.986 -1.035 -0.690", "H 0.778 1.943 -0.861", "H 1.975 1.512 2.633", "H 0.468 0.469 -1.533", "H 0.730 -1.809 -2.312", "H 0.975 -2.199 -0.836", "H -1.322 -0.993 -2.942", "H -2.871 -0.673 -3.004", "H 0.474 -0.294 -3.916"], "saddle 4": ["O 2.308 -1.309 -1.444", "Si 1.360 -1.587 -0.113", "N 0.092 -2.770 -0.109", "Si -1.426 -2.495 0.686", "N -1.107 -1.591 2.143", "Si -0.290 -0.064 1.944", "N -1.308 0.877 0.906", "Si -1.730 0.113 -0.581", "N -2.426 -1.439 -0.269", "N -0.171 -0.229 -1.341", "N 1.234 -0.400 1.160", "F 2.551 -2.533 0.592", "O 0.759 2.499 -1.812", "O 2.452 2.038 0.145", "O -0.748 3.709 -0.105", "H 1.967 -0.718 -2.126", "H 0.460 -3.712 0.043", "H -2.097 -3.782 0.949", "H -1.936 -1.514 2.740", "H -0.038 0.612 3.230", "H -1.080 1.874 0.788", "H -2.611 0.954 -1.417", "H -2.916 -1.861 -1.060", "H 0.304 0.661 -1.589", "H 1.967 -0.577 1.852", "H -0.273 -0.771 -2.204", "H -0.136 3.277 -0.809", "H 1.094 3.043 -2.539", "H 2.045 1.225 0.517", "H 1.852 2.253 -0.639", "H -0.154 4.221 0.462"]}, "run_times": ["search by a learned potential (OrbMol-v2) plus a model of solvation (31 atoms): 714 s on 32 vCPUs (AMD EPYC).", "convergence of saddles, with the descents to their ends, by B3LYP-D4 in C-PCM water, in PySCF, 6 runs (31 atoms): 817 to 1,291 s each on 16 vCPUs (AMD EPYC, Intel Xeon).", "relaxation of the lowest candidates by B3LYP-D4 in C-PCM water, in PySCF, 5 runs (31 atoms): 596 to 913 s each on 16 vCPUs (AMD EPYC, Intel Xeon).", "vibrations by B3LYP-D4 in C-PCM water, in PySCF, 9 runs (31 atoms): 932 to 1,427 s each on 32 vCPUs (AMD EPYC, Intel Xeon).", "def2-TZVPD single points in PySCF, in four functionals in SMD water, and in ωB97M-V also in C-PCM and a vacuum, 11 runs (31 atoms): 830 to 1,338 s each on 8 vCPUs (AMD EPYC, Intel Xeon).", "search by a learned potential (OrbMol-v2) plus a model of solvation, 5 runs (10 to 23 atoms): 97 to 409 s each on 16 vCPUs (AMD EPYC, Intel Xeon).", "relaxation of the lowest candidates by B3LYP-D4 in C-PCM water, in PySCF, 3 runs (21 to 23 atoms): 229 to 390 s each on 8 vCPUs (AMD EPYC, Intel Xeon).", "vibrations by B3LYP-D4 in C-PCM water, in PySCF, 3 runs (21 to 23 atoms): 511 to 617 s each on 16 vCPUs (AMD EPYC, Intel Xeon).", "def2-TZVPD single points in PySCF, in four functionals in SMD water, and in ωB97M-V also in C-PCM and a vacuum, 5 runs (2 to 23 atoms): 11 to 874 s each on 4 vCPUs (AMD EPYC, Intel Xeon).", "relaxation of the lowest candidates by B3LYP-D4 in C-PCM water, in PySCF, 2 runs (2 to 10 atoms): 12 to 149 s each on 4 vCPUs (AMD EPYC, Intel Xeon).", "vibrations by B3LYP-D4 in C-PCM water, in PySCF, 2 runs (2 to 10 atoms): 7 to 75 s each on 4 vCPUs (AMD EPYC, Intel Xeon).", "search by a learned potential (OrbMol-v2) plus a model of solvation (2 atoms): 11 s on 4 vCPUs (AMD EPYC)."]}